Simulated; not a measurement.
{"formula": "BaSr2F7", "space_group": "C2/m", "property": "phonon spectrum", "method": {"name": "harmonic phonons by finite displacements in r²SCAN", "program": "Our DFT code for the forces and phonopy 4.13 for the interpolation, with our own scripts for the force constants and sums", "known_error": "In our tests of r²SCAN, 11 of 136 crystals with a measured structure had an imaginary mode, and in 7 crystals whose lowest mode was at 20i to 73i cm⁻¹, VASP's lay within 9 cm⁻¹ of it."}, "notes": ["The force constants are from frozen waves at 6 distinct wavevectors, on a superlattice that is at least 8 Å across.", "The LO–TO splitting is from Born charges and ε∞ found by perturbation theory in our DFT code with PBEsol, on the crystal as relaxed in PBEsol, so the longitudinal modes and the highest frequency are less sure than the rest.", "The optical frequencies at Γ are without the shift of the longitudinal modes.", "The zone's boundary is listed only where a wave doubles the cell.", "A negative frequency is an imaginary one.", "Wavevectors q are in the reciprocal axes of the conventional cell.", "The remaining notes are on the crystal's structure and ground state.", "Where the moments lie on non-metals, the gap in r²SCAN can be far narrower than a hybrid functional's.", "r²SCAN can choose the wrong magnetic order, or give one to a crystal that really has none."], "caution": "Some of these results are doubtful; see the notes after them.", "structure": {"cell": {"a": 7.273, "b": 4.216, "c": 11.528, "beta": 91.97}, "sites": [["Ba", "2a", 0, 0, 0], ["Sr", "4i", 0.3498, 0, 0.3026], ["F", "2d", 0, 0.5, 0.5], ["F", "4i", 0.0117, 0, 0.2333], ["F", "4i", 0.3075, 0, 0.6391], ["F", "4i", 0.3386, 0, 0.0863]], "relaxed_in": "r²SCAN", "starting_structure": "a calculated one from the Alexandria database"}, "values": {"has_imaginary_modes": true, "most_imaginary_frequency_cm-1": -30, "most_imaginary_at": "q = (1/2, 1/2, 1/2)", "highest_frequency_cm-1": 375, "optical_frequencies_at_gamma_cm-1": [46, 65, 66, 68, 75, 114, 116, 137, 170, 192, 198, 207, 207, 224, 227, 234, 245, 251, 258, 260, 266, 270, 270, 290, 307, 327, 333], "highest_longitudinal_frequency_at_gamma_cm-1": 375, "frequencies_at_zone_boundary_cm-1": {"q = (1/2, 1/2, 1/2)": [-30, 73, 74, 84, 96, 102, 102, 111, 121, 138, 162, 168, 181, 184, 188, 197, 208, 216, 221, 242, 250, 254, 263, 264, 274, 287, 301, 308, 326, 335], "q = (1/2, 1/2, 0)": [12, 74, 77, 86, 95, 103, 103, 105, 112, 136, 163, 166, 178, 189, 190, 197, 212, 216, 223, 242, 245, 254, 263, 264, 274, 287, 298, 314, 325, 334], "q = (0, 0, 1/2)": [13, 35, 42, 42, 57, 69, 73, 77, 78, 132, 145, 190, 196, 206, 209, 220, 228, 233, 239, 253, 257, 259, 261, 266, 273, 290, 300, 320, 346, 354], "q = (1, 0, 0)": [34, 72, 74, 75, 99, 101, 106, 108, 124, 155, 161, 168, 174, 188, 188, 195, 206, 222, 224, 235, 241, 246, 262, 264, 268, 269, 286, 308, 334, 357], "q = (1, 0, 1/2)": [53, 72, 74, 80, 85, 102, 104, 114, 117, 151, 167, 174, 174, 187, 190, 191, 193, 222, 225, 244, 244, 250, 259, 264, 268, 268, 283, 318, 323, 359]}, "dispersion_cm-1": {"(ζ, 0, 0)": {"ζ = 0": [0, 0, 0, 46, 65, 66, 68, 75, 114, 116, 137, 170, 192, 207, 207, 224, 224, 234, 244, 251, 258, 260, 265, 270, 270, 282, 290, 322, 333, 365], "ζ = 1/2*": [45, 58, 60, 72, 80, 88, 91, 105, 120, 142, 152, 161, 185, 190, 196, 201, 205, 218, 220, 238, 254, 254, 261, 267, 279, 282, 294, 322, 333, 360], "ζ = 1": [34, 72, 74, 75, 99, 101, 106, 108, 124, 155, 161, 168, 174, 188, 188, 195, 206, 222, 224, 235, 241, 246, 262, 264, 268, 269, 286, 308, 334, 357]}, "(0, ζ, 0)": {"ζ = 0": [0, 0, 0, 46, 66, 66, 68, 81, 114, 116, 137, 170, 192, 198, 207, 224, 227, 233, 245, 251, 258, 260, 265, 265, 270, 290, 307, 327, 333, 352], "ζ = 1/2*": [-47, 75, 76, 84, 93, 96, 121, 125, 128, 141, 150, 165, 176, 181, 187, 199, 201, 217, 220, 232, 246, 265, 266, 274, 284, 287, 306, 313, 317, 320], "ζ = 7/12*": [-51, 76, 78, 86, 92, 97, 127, 130, 133, 147, 152, 162, 173, 180, 186, 196, 202, 215, 222, 232, 240, 259, 269, 278, 281, 288, 301, 310, 315, 323], "ζ = 1": [34, 72, 74, 75, 99, 101, 106, 108, 124, 155, 161, 168, 174, 188, 188, 195, 206, 222, 224, 235, 241, 246, 262, 264, 268, 269, 286, 308, 334, 357]}, "(0, 0, ζ)": {"ζ = 0": [0, 0, 0, 46, 65, 66, 68, 75, 115, 116, 149, 190, 192, 207, 207, 222, 224, 234, 242, 250, 251, 258, 265, 270, 270, 290, 303, 320, 333, 352], "ζ = 1/4*": [9, 20, 34, 44, 55, 67, 74, 75, 96, 129, 146, 190, 195, 206, 208, 221, 226, 233, 240, 252, 253, 259, 264, 267, 272, 290, 303, 318, 341, 353], "ζ = 1/2": [13, 35, 42, 42, 57, 69, 73, 77, 78, 132, 145, 190, 196, 206, 209, 220, 228, 233, 239, 253, 257, 259, 261, 266, 273, 290, 300, 320, 346, 354]}}, "density_of_states": {"bin_width_cm-1": 20, "percent_of_modes": [0, 1, 2, 8, 8, 6, 5, 5, 5, 10, 7, 7, 7, 11, 6, 5, 4, 2, 0], "percent_imaginary": 1.3}, "mean_frequency_cm-1": null, "zero_point_energy_meV_per_atom": null, "vibrational_entropy_J_per_K_mol_atoms": null, "isochoric_heat_capacity_J_per_K_mol_atoms": null}, "ground_state": {"method": "r²SCAN", "program": "our DFT code", "energy_above_hull_meV_per_atom": 66, "magnetic_order": "ferromagnetic", "kind_of_order_is_decided_in_this_method": false}, "notes_on_the_results": {"notes": ["There are imaginary modes at 1 of the 6 wavevectors that were calculated. The lowest calculated mode is 30i cm⁻¹ at q = (1/2, 1/2, 1/2). It has 54% of its kinetic energy on F and 37% on Sr. F moves furthest. So the crystal would distort at 0 K, unless zero-point motion prevents it. Heat can make such a structure stable, which harmonic phonons can't show. The interpolation between the waves goes down to 51i cm⁻¹, which may be its own error.", "The sums over the modes don't count as values, since they need every mode to be real. With every imaginary mode, which is 1.3% of all, taken as a real one of the same size, the sums over the zone give a mean frequency of 192 cm⁻¹, a zero-point energy of 35.6 meV per atom, and at 298 K an entropy of 31.5 and a heat capacity of 23.0 J/(K·mol of atoms).", "The forces are those of its calculated ferromagnetic order at 0 K.", "The dispersion's lines are in the reciprocal axes of the conventional cell, and run from Γ up to the wave that doubles the primitive cell. A point with * is interpolated, which is least sure for the lowest branches, and can make a real mode imaginary. At ζ = 0 the longitudinal modes have their shift for that direction. On a superlattice under 10 Å across, a low mode with * can be off by half or more, as one was in our test of HfVGe. A mode with * that lies below the lowest calculated one may be the interpolation's own error. Here the interpolation may well make the lowest modes too soft.", "The remaining notes are on the crystal's structure and ground state.", "The crystal's relaxation began in space group R-3m with 10 atoms in the primitive cell, and didn't keep that symmetry.", "The magnetic order is undecided, since the lowest states are too close to rank with confidence.", "The gap depends on the order: in r²SCAN and on the same k-points, another state, with opposed spins and no net moment, has a gap that is 0.09 eV wider."]}, "run_times": {"this_property": ["Our DFT code, r²SCAN single point, 90 runs (spin-polarised): from 9 s (10 atoms, 192 k-points) to 75 s (20 atoms, 96 k-points) on 16 vCPUs, summing to 41 min.", "Our DFT code, PBEsol single point, 2 runs (spin-polarised): 25 s (20 atoms, 24 k-points) and 26 s (10 atoms, 225 k-points) on 4 vCPUs (Intel Xeon).", "Our DFT code, PBEsol single point (20 atoms, 120 k-points, spin-polarised): 16 s on 16 vCPUs (Intel Xeon).", "Our DFT code, PBEsol relaxation (20 atoms, 24 k-points, spin-polarised, 5 steps): 8 s on 16 vCPUs (AMD EPYC).", "Our DFT code, PBEsol single point with band energies, 2 runs (10 atoms, 225 k-points, spin-polarised): 14 s (bands at 48 k-points) and 28 s (bands at 109 k-points) on 16 vCPUs (Intel Xeon).", "Our DFT code, PBEsol DFPT permittivity and Born charges with their ground state (10 atoms, 120 k-points, further k-points of its own for the field's response, spin-polarised): 15 s on 16 vCPUs (AMD EPYC).", "phonopy, phonon spectrum and thermal properties from given force constants (10 atoms): 3 s on 4 vCPUs (Intel Xeon).", "phonopy, phonon density of states from given force constants (10 atoms): 3 s on 4 vCPUs (Intel Xeon).", "phonopy, phonon dispersion from given force constants (10 atoms): 1 s on 4 vCPUs (Intel Xeon).", "Together these used 11 vCPU-hours."]}}